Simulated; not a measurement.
{"formula": "NaAgPb2Br6", "space_group": "R3", "property": "spin–orbit splittings at the band edges", "method": {"name": "r²SCAN with spin–orbit coupling", "program": "dft", "known_error": "In our tests on 11 semiconductors with no atom heavier than tellurium, r²SCAN's split-off energies were typically 5% under the measured ones (in Carrier and Wei, arXiv:cond-mat/0403409), while its gaps are usually too narrow, and its spin splittings have had only one test against measurement (Sakano et al., arXiv:1205.3005)."}, "notes": ["The bands, and so the gap, were made self-consistent with spin–orbit coupling, with no atom moved.", "Coordinates of k are in the reciprocal axes of the conventional cell.", "The remaining notes are on the crystal's structure and ground state.", "r²SCAN+rVV10 puts Cu's and Ag's filled d levels too high, so such a compound's gap is typically 1 to 2 eV too narrow, and can close.", "With spin–orbit coupling a gap in r²SCAN+rVV10 is usually too narrow, so it needn't be nearer the real one than the gap without."], "structure": {"cell": {"a": 7.444, "c": 19.88}, "sites": [["Na", "3a", 0, 0, 0], ["Ag", "3a", 0, 0, 0.499], ["Pb", "3a", 0, 0, 0.1947], ["Pb", "3a", 0, 0, 0.6941], ["Br", "9b", 0.0118, 0.3725, 0.7619], ["Br", "9b", 0.024, 0.7086, 0.5937]], "relaxed_in": "r²SCAN+rVV10", "starting_structure": "a calculated one from the Alexandria database"}, "values": {"r²SCAN_gap_without_the_coupling_eV": 3.33, "r²SCAN_gap_with_the_coupling_eV": 2.38, "valence_top_at": "near k = (0.12, 0, 0)", "conduction_bottom_at": "near k = (0.12, 0, 0)", "valence_spin_splitting_meV": 56, "conduction_spin_splitting_meV": 210, "conduction_spin_splitting_coefficient_α_eV_Å": 1.0}, "ground_state": {"method": "r²SCAN+rVV10", "program": "dft", "energy_above_hull_meV_per_atom": 36, "magnetic_order": "none"}, "notes_on_the_results": {"notes": ["Without the coupling, neither edge is a threefold level that lies clear of the other bands, so no split-off energy is given.", "Spins at the valence edge: the band's two branches lie 56 meV apart. The edge lies 0.122 Å⁻¹ from Γ, where time reversal makes them meet, and 53 meV higher than the band there. The mean of the two branches is higher at the edge too, and without the coupling the edge already lies 0.20 Å⁻¹ from Γ. So it has been moved by something besides the splitting, and no linear coefficient describes it. Close to Γ the band's branches part by 2αk, with α of 0.61 eV Å across [0 0 1] and 0.19 along it, which doesn't count as the edge's.", "Spins at the conduction edge: the band's two branches lie 215 meV apart. The edge lies 0.122 Å⁻¹ from Γ, where time reversal makes them meet, and 67 meV lower than the band there. Near Γ they part by 2αk, with a linear coefficient α of 1.03 eV Å across [0 0 1] and next to nothing along it. The spins circle round the point at right angles to k, in Rashba's pattern. Their component along any one axis makes up at most 48% of their squared length, with each direction of k weighted by its splitting squared. Rashba's pattern makes up 94% of the spins' squared length, with the same weights."]}, "run_times": {"this_property": ["r²SCAN single point, 2 runs (10 atoms): 10 s (3×3×3 k-mesh) and 25 s (5×5×5 k-mesh) on 4 vCPUs (Intel Xeon).", "r²SCAN single point with band energies, 3 runs (10 atoms, 3×3×3 k-mesh): from 26 s (bands at 45 k-points) to 44 s (bands at 52 k-points) on 4 vCPUs (Intel Xeon), summing to 97 s.", "r²SCAN+SOC single point with band energies (10 atoms, 3×3×3 k-mesh, with a search for the band edges over many further k-points): 12 s on 16 vCPUs (AMD EPYC).", "Together these used 12 vCPU-minutes."]}}